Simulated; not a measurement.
{"title": "The resistivity that dilute Cl adds to Mo3Si", "method": "Plane-wave PAW DFT in our DFT code, at 570 eV with a Fermi–Dirac smearing of 0.1 eV. In a small cell of 64 sites, r²SCAN relaxed each defect from one or more shaken starts with no symmetry, and the lowest end was searched for lower electronic and magnetic states in each functional but LAK, which is run without spin, and only where r²SCAN finds no moment. A moment that gains under 0.01 eV is dropped. That form, and up to two within 0.2 eV of it, were then relaxed with their symmetry held in a large cell of 216 sites at the crystal's own lattice, which chose between them. The resistivity is that of a lone defect in the infinite metal, to all orders in the large cell's self-consistent potential (on 3×3×3 k-points), and is averaged over its equivalent sites and orientations. One at.% is one defect for each 100 of the crystal's atoms. Between the sites, a separate search in that small cell began from the host's own relaxed interstitials, with the guest in the place of a neighbouring host atom. Up to five of its lowest new ends were further starts, and were ranked in the large cell too. One is taken if it's lower by about 0.02 eV or more. PBEsol, RPBE and LAK take the same structure, scaled to their own volume of the crystal. It's the cold, dilute limit, with no phonons, clusters or Kondo effect, and with no spin–orbit coupling unless that is named.", "our tests": "In our r²SCAN tests on about ten symmetric defects in six good metals, a denser mesh or a smearing of 0.04 eV changed the resistivity by at most 2%, and a cell of half the size by at most 4% (or 5% for one very weak scatterer). On 28 impurities' places, about twice as many fresh starts of the same kinds found nothing lower by more than about 0.01 eV, but other kinds of start often did. The functionals' spread is no bound on the error. Every guest between the sites also had a separate search, which began with it in a host atom's place. That found a lower form for about one in twelve, all in compounds, and their records give that form or tell of it. About half of all the guests between the sites also had a wider search in VASP, which led to a form lower than ours for about 4% of them, so some of the rest probably have one too. Where H, B, C, N, O, F, P, S, Cl or Ar stands for a host atom, it was also searched from farther off that site. That found a lower form or pair at about one site in five, as their records say. Other guests had that search only in a few roomy hosts. About 600 of the searched sites also had a wider search in VASP, which led to a still lower form or pair at about 4% of them, so some of the rest probably have one too.", "lab check": "This method passed its lab check on elemental metals. The main method differed from the measured residual resistivities of 67 solutes and vacancies, in 12 elemental metals, by 30% on average, where our limit for passing is 35%. The 6 vacancies were off by a factor of 1.6 on average (5 too high), and the 12 solutes in cobalt by a factor of 1.6 on average (11 too low). The worst was a magnetic solute, too low by a factor of 4.9 in r²SCAN, but within a quarter in three other functionals. The main method differed from 6 less certain values, among them Ru's only two, by a factor of 2.3 on average. We found no measurement for Rh, Ir or a compound.", "host": {"formula": "Mo3Si", "structure": "A15", "space group": "Pm-3n (223)", "a, b and c in r²SCAN, Å": [4.884, 4.884, 4.884]}, "defects": [{"defect": "Cl between the sites", "the added resistivity in the dilute limit, in µΩ·cm per at.%, as a mean over directions": {"r²SCAN": 25.1, "PBEsol": 25.1, "RPBE": 25.4, "LAK": 25.0}, "the methods' range, as % of their mean": 2, "that resistivity from the small cell, in r²SCAN": {"relaxed": 24.7}, "the relaxed defect, in r²SCAN": {"nearest atoms' distances from it, Å (and those of their sites in the perfect crystal)": ["1 Si at 2.02 (1.36)", "3 Mo at 2.23 (1.88)"], "largest move of a host atom, Å": 0.66, "swelling of the crystal at a fixed number of sites, Å³, from the stress": 21.9, "Bader charge, e": -1.16, "host atoms' median Bader charges, e": {"Si": -0.61, "Mo": 0.2}}, "search": {"starts": 6, "of which ended in this form": 6}, "doubts": ["Some of these results are doubtful; see the notes after them."], "notes_on_the_results": {"doubts": ["A host atom has moved 0.66 Å from its site, so the name says only how the defect began, and the method is less reliable for it."]}}, {"defect": "Cl on the Si site", "the added resistivity in the dilute limit, in µΩ·cm per at.%, as a mean over directions": {"r²SCAN": 7.73, "PBEsol": 7.52, "RPBE": 7.5, "LAK": 7.94}, "the methods' range, as % of their mean": 6, "that resistivity from the small cell, in r²SCAN": {"relaxed": 7.67, "with the host's atoms left on their sites": 6.83}, "the relaxed defect, in r²SCAN": {"nearest atoms' distances from it, Å (and those of their sites in the perfect crystal)": ["3 Mo at 2.49 (2.42)", "3 Mo at 2.70 (2.65)", "3 Mo at 2.92 (2.87)", "3 Mo at 3.11 (3.07)"], "largest move of a host atom, Å": 0.08, "distance from the site's middle, Å": 0.42, "swelling of the crystal at a fixed number of sites, Å³, from the stress": 4.6, "Bader charge, e": -0.82, "host atoms' median Bader charges, e": {"Si": -0.61, "Mo": 0.2}}, "search": {"starts": 2, "of which ended in this form": 2}}, {"defect": "Cl bound to a vacancy on the Mo site", "the added resistivity in the dilute limit, in µΩ·cm per at.%, as a mean over directions": {"r²SCAN": 18.5, "PBEsol": 18.3, "RPBE": 18.8, "LAK": 18.8}, "the methods' range, as % of their mean": 3, "that resistivity from the small cell, in r²SCAN": {"relaxed": 18.4, "with the host's atoms left on their sites": 17.9}, "the relaxed defect, in r²SCAN": {"nearest atoms' distances from it, Å (and those of their sites in the perfect crystal)": ["1 Mo at 2.37 (2.44)", "1 Mo at 2.45 (2.40)", "1 Mo at 2.45 (2.41)", "1 Mo at 2.48 (2.64)", "1 Si at 2.50 (2.19)", "1 Si at 2.86 (2.77)", "1 Si at 2.87 (2.78)", "1 Mo at 2.90 (2.82)", "1 Mo at 2.91 (2.83)"], "largest move of a host atom, Å": 0.31, "distance from the site's middle, Å": 0.71, "swelling of the crystal at a fixed number of sites, Å³, from the stress": 3.5, "Bader charge, e": -0.82, "host atoms' median Bader charges, e": {"Si": -0.61, "Mo": 0.21}}, "search": {"starts": 2, "of which ended in this form": 2}}], "where it sits": {"about": "Each place's energy over the lowest one's, in eV, with any host atom that it replaces returned to the crystal. Vibrations are left out, and this doesn't say how much dissolves. The energies depend on the host's chemical potentials, and are given at the two outer bounds, where one of its own point defects costs nothing. A compound that forms a second phase first can stop an eV or more short of either. A functional is left out if those defects lack it, or if in it they would form by themselves. A place that is lowest at both bounds is lowest at any composition, and otherwise these don't settle it.", "at the bound that is rich in Mo": {"between the sites": {"r²SCAN": 4.65, "PBEsol": 4.61, "RPBE": 4.28}, "on the Si site": {"r²SCAN": 0.0, "PBEsol": 0.0, "RPBE": 0.0}, "bound to a vacancy on the Mo site": {"r²SCAN": 1.39, "PBEsol": 1.33, "RPBE": 1.15}}, "at the bound that is rich in Si": {"between the sites": {"r²SCAN": 4.24, "PBEsol": 4.21, "RPBE": 3.99}, "on the Si site": {"r²SCAN": 2.51, "PBEsol": 2.4, "RPBE": 2.32}, "bound to a vacancy on the Mo site": {"r²SCAN": 0.0, "PBEsol": 0.0, "RPBE": 0.0}}, "halfway between those": {"between the sites": {"r²SCAN": 3.75, "PBEsol": 3.74, "RPBE": 3.56}, "on the Si site": {"r²SCAN": 0.56, "PBEsol": 0.53, "RPBE": 0.59}, "bound to a vacancy on the Mo site": {"r²SCAN": 0.0, "PBEsol": 0.0, "RPBE": 0.0}}}, "series": ["The resistivity of Cl between the sites in conductors for wiring", "The resistivity of foreign atoms between the sites of Mo3Si", "The resistivity of Cl in place of an atom in conductors for wiring", "The resistivity of foreign atoms on the Si site of Mo3Si", "The resistivity of foreign atoms on the Mo site of Mo3Si"], "structures, in r²SCAN": {"crystal": {"primitive vectors, Å": [[4.8844, 0.0, 0.0], [0.0, 4.8844, 0.0], [0.0, 0.0, 4.8844]], "atoms, Å": ["Si 0 0 0", "Si 2.4422 2.4422 2.4422", "Mo 2.4422 0 3.6633", "Mo 2.4422 0 1.2211", "Mo 0 1.2211 2.4422", "Mo 0 3.6633 2.4422", "Mo 1.2211 2.4422 0", "Mo 3.6633 2.4422 0"], "supercell, in primitive vectors": [[3, 0, 0], [0, 3, 0], [0, 0, 3]]}, "Cl between the sites": {"place in the crystal, Å": [0.788, 0.788, 0.788], "nearest atoms, from there": ["Cl 0 0 0", "Si -1.167 -1.167 -1.167", "Mo 1.969 -0.948 0.46", "Mo -0.948 0.46 1.969", "Mo 0.46 1.969 -0.948", "Mo 1.727 -0.803 -2.038", "Mo -0.803 -2.038 1.727", "Mo -2.038 1.727 -0.803", "Si 1.7 1.7 1.7", "Mo -0.807 0.462 -3.277", "Mo 0.462 -3.277 -0.807", "Mo -3.277 -0.807 0.462", "Mo 1.667 -0.792 2.888", "Mo -0.792 2.888 1.667", "Mo 2.888 1.667 -0.792", "Mo -0.769 -2.043 -3.36", "Mo -3.36 -0.769 -2.043", "Mo -2.043 -3.36 -0.769", "Si 1.668 1.671 -3.269", "Si 1.671 -3.269 1.668", "Si -3.269 1.668 1.671", "Si -0.795 -0.818 4.174", "Si -0.818 4.174 -0.795", "Si 4.174 -0.795 -0.818", "Mo -0.787 2.912 -3.273", "Mo 2.912 -3.273 -0.787", "Mo -3.273 -0.787 2.912"]}, "Cl on the Si site": {"place in the crystal, Å": [0.0, 0.0, 0.0], "nearest atoms, from there": ["Cl 0.245 0.245 0.245", "Mo -0.011 -1.225 -2.481", "Mo -2.481 -0.011 -1.225", "Mo -1.225 -2.481 -0.011", "Mo 2.483 -0.001 -1.243", "Mo -0.01 1.215 -2.497", "Mo -0.001 -1.243 2.483", "Mo 1.215 -2.497 -0.01", "Mo -2.497 -0.01 1.215", "Mo -1.243 2.483 -0.001", "Mo 2.514 0 1.245", "Mo 0 1.245 2.514", "Mo 1.245 2.514 0", "Si 2.44 -2.445 -2.447", "Si -2.447 2.44 -2.445", "Si -2.445 -2.447 2.44", "Si 2.446 2.449 -2.448", "Si 2.449 -2.448 2.446", "Si -2.448 2.446 2.449", "Si -2.448 -2.448 -2.448", "Si 2.46 2.46 2.46"]}, "Cl bound to a vacancy on the Mo site": {"place in the crystal, Å": [2.442, 0.0, 3.663], "nearest atoms, from there": ["Cl 0.005 0.698 0.104", "Mo 0 0.003 -2.276", "Mo 0 -0.046 2.349", "Si 0 -2.383 -1.165", "Si -2.516 -0.062 1.243", "Si 2.518 -0.063 1.245", "Mo -1.225 -2.468 1.249", "Mo 1.225 -2.468 1.249", "Mo -2.49 -1.221 -1.223", "Mo 2.49 -1.221 -1.222", "Mo -1.246 2.47 1.244", "Si -0.001 2.679 -1.425", "Mo 1.246 2.472 1.246", "Mo 2.507 1.214 -1.262", "Mo -2.508 1.215 -1.263", "Si 0 2.407 3.657", "Si -2.417 0.005 -3.652", "Si 2.417 0.005 -3.651", "Si 0 -2.434 3.661", "Mo -1.225 -2.432 -3.633", "Mo 1.225 -2.432 -3.633", "Mo -2.442 -3.664 -1.21", "Mo 2.442 -3.664 -1.209", "Mo 3.671 2.432 1.211", "Mo -3.671 2.433 1.21"]}}, "run_times": ["r²SCAN relaxation of the perfect crystal in our DFT code (8 atoms): 7 s on 8 vCPUs (AMD EPYC).", "r²SCAN relaxations from several starts, without symmetry, in our DFT code, 5 runs (64 to 65 atoms): 359 to 2,409 s each on 16 vCPUs (AMD EPYC, AMD EPYC 9755, AMD EPYC 9R45).", "r²SCAN relaxation in our DFT code, 2 runs (216 to 217 atoms): 669 to 2,180 s each on 16 vCPUs (Intel Xeon 6975P-C, Intel Xeon Platinum 8488C).", "r²SCAN relaxation in our DFT code, in which at least one calculation stopped for want of memory, 3 runs: 725 to 2,294 s each on 16 vCPUs (AMD EPYC, AMD EPYC 9755, Intel Xeon 6975P-C).", "r²SCAN relaxation in our DFT code, 3 runs (216 to 217 atoms): 44 to 52 s each on one H100.", "r²SCAN search for lower electronic states in our DFT code, 3 runs (64 to 65 atoms): 443 to 1,488 s each on 16 vCPUs (Intel Xeon, Intel Xeon 6975P-C).", "PBEsol stresses of the perfect crystal, for its volume, in our DFT code (8 atoms): 12 s on 8 vCPUs (AMD EPYC).", "PBEsol search for lower electronic states in our DFT code, 3 runs (64 to 65 atoms): 153 to 769 s each on 16 vCPUs (AMD EPYC, AMD EPYC 9755, Intel Xeon).", "RPBE stresses of the perfect crystal, for its volume, in our DFT code (8 atoms): 12 s on 8 vCPUs (AMD EPYC).", "RPBE search for lower electronic states in our DFT code, 3 runs (64 to 65 atoms): 180 to 455 s each on 16 vCPUs (Intel Xeon).", "r²SCAN residual resistivity in our DFT code, 7 runs (64 to 217 atoms): 155 to 1,100 s each on 16 vCPUs (AMD EPYC 9755, AMD EPYC 9R45, Intel Xeon, Intel Xeon 6975P-C).", "PBEsol residual resistivity in our DFT code, 2 runs (216 to 217 atoms): 604 to 999 s each on 16 vCPUs (AMD EPYC 9755, Intel Xeon 6975P-C).", "RPBE residual resistivity in our DFT code, 2 runs (216 to 217 atoms): 630 to 709 s each on 16 vCPUs (Intel Xeon 6975P-C).", "LAK stresses of the perfect crystal, for its volume, in our DFT code (8 atoms): 23 s on 8 vCPUs (AMD EPYC).", "LAK residual resistivity in our DFT code, in which at least one calculation stopped for want of memory, 2 runs: 244 to 496 s each on 16 vCPUs (Intel Xeon 6975P-C).", "LAK residual resistivity in our DFT code, 2 runs (216 to 217 atoms): 32 to 41 s each on one H100.", "r²SCAN single point on the perfect supercell in our DFT code, 2 runs (64 to 216 atoms): 10 to 45 s each on 16 vCPUs (AMD EPYC).", "PBEsol single point on the perfect supercell in our DFT code (216 atoms): 26 s on 16 vCPUs (AMD EPYC).", "RPBE single point on the perfect supercell in our DFT code (216 atoms): 36 s on 16 vCPUs (AMD EPYC).", "r²SCAN stresses of the perfect crystal, for its volume, in our DFT code (8 atoms): 22 s on 8 vCPUs (AMD EPYC).", "LAK residual resistivity in our DFT code (216 atoms): 1,918 s on 16 vCPUs (Intel Xeon).", "r²SCAN residual resistivity in our DFT code, in which at least one calculation stopped for want of memory: 418 s on 16 vCPUs (Intel Xeon).", "r²SCAN residual resistivity in our DFT code (216 atoms): 37 s on one H100.", "PBEsol residual resistivity in our DFT code, in which at least one calculation stopped for want of memory: 756 s on 16 vCPUs (Intel Xeon).", "PBEsol residual resistivity in our DFT code (216 atoms): 32 s on one H100.", "RPBE residual resistivity in our DFT code, in which at least one calculation stopped for want of memory: 893 s on 16 vCPUs (Intel Xeon).", "RPBE residual resistivity in our DFT code (216 atoms): 34 s on one H100."]}